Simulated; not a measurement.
{"formula": "Cs3AcTh2Te6", "space_group": "C2/m", "property": "orbital make-up of the electronic states", "method": {"name": "r²SCAN+rVV10, with Löwdin's projections of the states", "program": "our DFT code", "known_error": "In our tests on 61 crystals, our DFT code and VASP agreed within 0.05 eV on a centre and 1 point on a share nine times in ten, but another choice of orbitals often changes a share by 10 to 60% of itself, and typically moves a centre by 0.1 eV, or by 0.3 for an early metal's d and 0.7 for a metal's p."}, "notes": ["Our DFT code projects the states on free atoms' orbitals, made orthogonal by Löwdin's method, and our own script averages over energy, so counts and shares are approximate.", "A shell's centre is the mean energy of the middle 80% of its filled states, over all its element's atoms, and its marks are the means around their 10% and 90% points. Its count includes its share of the bonds, so a formally empty shell has one too.", "Energies are from the Fermi level, and states are counted down to −12 eV, or −17 for Cs 5p, Ac 6d, Th 6d, Te 5s and Te 5p. A shell may have gaps between its marks, so its centre is a mean and needn't be a level. Weight in a distant band can pull a mark far out, and the centre too.", "Densities of states are of both spins, and are converged to about 5%, except beside narrow peaks and in dips. Those at the Fermi level are averaged over about 0.1 eV, so beside a steep edge they take in its tail.", "The empty d shell of Cs isn't projected on, though those of Ca, Sr and Ba are. So the other atoms' figures take in part of that weight, and can read up to about a fifth higher than they would beside one of those three.", "The rest of the states lies in shells that aren't named, such as most elements' outer s, or in no orbital, as between the atoms. Most metals' empty p shells aren't projected on, so their neighbours' counts and shares take in part of that weight.", "The d shells of Ac and Th are wide enough to take in part of the neighbours' states, so their weight in the filled states and at the Fermi level can be too high.", "The f shell of Ac is empty in the free atom, so its count is mixed in from other states, and its weight in the filled states and at the Fermi level depends much on the projection.", "The f shell of Th is empty in the free atom, so its count is mixed in from other states, and its weight in the filled states and at the Fermi level depends much on the projection.", "These states are calculated without spin–orbit coupling, which would split Cs 5p, Te 5p, Th 5f and Th 6d."], "values": {"filled_shells": {"Cs 5p": {"electrons_per_atom": 6.0, "centre_eV": -10.34, "lower_mark_eV": -10.7, "upper_mark_eV": -10.2}, "Ac 6d": {"electrons_per_atom": 2.1, "centre_eV": null, "lower_mark_eV": null, "upper_mark_eV": -0.2}, "Ac 5f": {"electrons_per_atom": 0.4, "centre_eV": -4.17, "lower_mark_eV": -11.6, "upper_mark_eV": -2.5}, "Th 6d": {"electrons_per_atom": 2.6, "centre_eV": null, "lower_mark_eV": null, "upper_mark_eV": -0.2}, "Th 5f": {"electrons_per_atom": 0.5, "centre_eV": -2.75, "lower_mark_eV": -4.5, "upper_mark_eV": -0.6}, "Te 5s": {"electrons_per_atom": 1.7, "centre_eV": -11.96, "lower_mark_eV": -12.3, "upper_mark_eV": -10.9}, "Te 5p": {"electrons_per_atom": 4.6, "centre_eV": -3.47, "lower_mark_eV": -4.5, "upper_mark_eV": -2.7}}, "states_at_the_fermi_level_per_eV_per_atom": 0.58, "mean_states_per_eV_per_atom_in_ranges_from_the_fermi_level": {"−1.5 to 0 eV": 0.11, "−0.3 to 0 eV": 0.46, "0 to 0.3 eV": 0.74, "0 to 1.5 eV": 1.78}, "shares_at_the_fermi_level_percent": {"Th 6d": 45, "Ac 6d": 19, "Th 5f": 14, "Te 5p": 8, "Ac 5f": 1, "the rest": 13}, "states_at_the_fermi_level_per_eV_per_atom_of_its_element": {"Ac 6d": 1.32, "Ac 5f": 0.069, "Th 6d": 1.54, "Th 5f": 0.5, "Te 5s": 0.004, "Te 5p": 0.092}}, "structure": {"cell": {"a": 7.993, "b": 13.846, "c": 9.384, "beta": 106.52}, "sites": [["Cs", "2a", 0, 0, 0], ["Cs", "4g", 0, 0.3386, 0], ["Ac", "2d", 0, 0.5, 0.5], ["Th", "4h", 0, 0.1674, 0.5], ["Te", "4i", 0.2189, 0, 0.7016], ["Te", "8j", 0.2423, 0.3262, 0.7045]], "relaxed_in": "r²SCAN+rVV10", "starting_structure": "a calculated one from the Alexandria database"}, "ground_state": {"method": "r²SCAN+rVV10", "program": "our DFT code", "energy_above_hull_meV_per_atom": 32, "magnetic_order": "none"}, "notes_on_the_results": {"notes": ["Part of Ac 6d lies far down, among the s bands, which pull its lower mark down to −10.9 eV, and can pull its centre too, which comes out at −3.77 eV, so neither is given as a value.", "Part of Th 6d lies far down, among the s bands, which pull its lower mark down to −9.5 eV, and can pull its centre too, which comes out at −3.65 eV, so neither is given as a value.", "Within 1.5 eV of the Fermi level the density of states, per eV and atom and averaged over about 0.1 eV, is highest (4.26) at +1.10 eV. It stays above half of that from +0.78 to +1.28 eV. Unaveraged, it is under 0.002, as in a gap or a very light band, from about −2.33 to −0.48 eV."]}, "run_times": {"this_property": ["Our DFT code, r²SCAN+rVV10 single point with density of states (12 atoms, 144 k-points, 800-point k-mesh for the density of states): 59 s on 16 vCPUs (AMD EPYC)."]}}